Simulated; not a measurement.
{"formula": "Cu15Zn4Ge", "space_group": "P4/mmm", "property": "plasma frequency and Fermi velocity", "method": {"name": "r²SCAN", "program": "The DFT code and BoltzTraP2 26.3.1", "known_error": "In our tests on 28 metals, its plasma frequencies missed the measured ones by 13% in the median and were mostly too high, most of all in the magnets Fe and FeSn, at 1.7 and 2.6 times the measured."}, "notes": ["BoltzTraP2 interpolated the bands from 3672 irreducible k-points. The sums over the Fermi surface are at 300 K, without spin–orbit coupling. The plasma frequency is Drude's, unscreened. All electrons are taken to have one mean free path λ, which isn't calculated. Correlations that make electrons heavier are left out."], "values": {"plasma_frequency_eV": 7.4, "rms_fermi_velocity_1e5_m_per_s": 9.39, "resistivity_times_mean_free_path_1e-16_ohm_m2": 8.73, "lowest_plasma_frequency_eV": 7.07, "highest_plasma_frequency_eV": 7.56, "resistivity_times_mean_free_path_along_best_axis_1e-16_ohm_m2": 8.34, "resistivity_times_mean_free_path_along_worst_axis_1e-16_ohm_m2": 9.65}, "structure": {"cell": {"a": 3.645, "c": 18.055}, "sites": [["Cu", "1a", 0, 0, 0], ["Cu", "2e", 0, 0.5, 0.5], ["Cu", "2g", 0, 0, 0.2012], ["Cu", "2g", 0, 0, 0.4006], ["Cu", "4i", 0, 0.5, 0.1012], ["Cu", "4i", 0, 0.5, 0.3012], ["Zn", "2h", 0.5, 0.5, 0.202], ["Zn", "2h", 0.5, 0.5, 0.4007], ["Ge", "1c", 0.5, 0.5, 0]], "relaxed_in": "r²SCAN", "starting_structure": "a calculated one from the Alexandria database"}, "ground_state": {"method": "r²SCAN", "program": "dft", "energy_above_hull_meV_per_atom": 7, "magnetic_order": "none"}, "notes_on_the_results": {"notes": ["The plasma frequency is 7.56 eV in the ab plane and 7.07 along c, with a root mean square of 7.40. On their own k-mesh, these sums have 0.28 states per eV and atom at the Fermi level.", "The resistivity times λ is 8.34 × 10⁻¹⁶ Ω m² in the ab plane and 9.65 along c, with a harmonic mean of 8.73."]}, "run_times": {"this_property": ["r²SCAN single point with band energies, 21 runs (20 atoms, 256 k-points): from 17 s (bands at 45 k-points) to 99 s (bands at 459 k-points) on 16 vCPUs (Intel Xeon), summing to 22 min.", "BoltzTraP2, band interpolation and Boltzmann transport, 5 runs (20 atoms, 11 bands): from 8 s (45 irreducible k-points) to 22 s (1,404 irreducible k-points) on 4 vCPUs (AMD EPYC), summing to 70 s.", "BoltzTraP2, band interpolation and Boltzmann transport (20 atoms, 11 bands, 3,672 irreducible k-points): 1.7 min on 32 vCPUs (Intel Xeon).", "Together these used 6.8 vCPU-hours."]}}